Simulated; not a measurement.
{"formula": "Ca2FeRhO6", "space_group": "P-1", "property": "surface energy and work function", "of": {"face": "(0 0 1)", "terminations": ["Fe, with O at 0.80 Å beneath it as cut", "O, with O at 0.17 Å and Ca at 0.39 Å beneath it as cut"]}, "method": {"name": "r²SCAN on a slab", "program": "dft"}, "notes": ["The cut breaks 15.8 Ca–O (2.34 to 2.77 Å) and 11.9 Fe–O (1.88 to 2.01 Å) bonds per nm², for the two new faces together.", "The slab's two sides differ, so its energy and stress are their means, and any pair of numbers is in the order of the terminations.", "The slab is bare and stoichiometric. A learned potential (PET-OMat) chose its cut and starting positions, from which r²SCAN relaxed it, with its middle held.", "The remaining notes are on the crystal's structure and ground state.", "Without a U, r²SCAN can turn an insulating oxide or halide with moments into a metal.", "r²SCAN can give a metal moments that are too large, or that the real one lacks, and can choose the wrong order."], "caution": "Some of these results are doubtful; see the notes after them.", "structure": {"cell": {"a": 5.351, "b": 5.4, "c": 9.285, "alpha": 74.02, "beta": 73.58, "gamma": 61.05}, "sites": [["Ca", "2i", 0.1319, 0.1226, 0.6137], ["Ca", "2i", 0.3566, 0.3963, 0.8642], ["Fe", "1a", 0, 0, 0], ["Fe", "1h", 0.5, 0.5, 0.5], ["Rh", "2i", 0.2598, 0.2435, 0.2434], ["O", "2i", 0.1188, 0.5844, 0.0908], ["O", "2i", 0.1339, 0.6611, 0.6451], ["O", "2i", 0.2312, 0.0232, 0.1108], ["O", "2i", 0.2967, 0.4522, 0.3716], ["O", "2i", 0.3182, 0.871, 0.8427], ["O", "2i", 0.4041, 0.8905, 0.3914]], "relaxed_in": "r²SCAN", "starting_structure": "a calculated one from the Alexandria database", "slab": {"atoms": 80, "thickness_A": 17.6, "surface_cell": {"a": 5.46, "b": 9.26, "gamma": 90.6}}}, "values": {"mean_surface_energy_J_per_m2": null, "work_function_eV": null}, "ground_state": {"method": "r²SCAN", "program": "dft", "energy_above_hull_meV_per_atom": 55, "magnetic_order": "ferrimagnetic", "kind_of_order_is_decided_in_this_method": false}, "notes_on_the_results": {"notes": ["The slab, or the cell that it's set against, may not have kept the crystal's state of spins and orbitals. So its figures are unreliable, and none is given as a value.", "In r²SCAN+U (U = 2.5 eV on Fe) the crystal is a metal. Here it's relaxed and cut without the U, which our slabs keep only for closed shells, or for magnets with a clear gap. The slab's d or f electrons may still have settled in other orbitals than the crystal's, which isn't checked directly.", "The remaining notes are on the crystal's structure and ground state.", "The crystal's relaxation began in space group R-3 with 10 atoms in the primitive cell, and didn't keep that symmetry.", "Another structure of this formula, one from Alexandria in space group P2_1/c, lies 17 meV per atom below the crystal.", "The magnetic order is undecided, since the states that were compared may fill their orbitals differently.", "The ground state leaves out spin–orbit coupling, which is strong on Rh, and can change or remove the moments, and with them the order and any gap."], "on_the_method": {"known_error": "None applies, since it gives no value."}}, "run_times": {"this_property": ["The learned potential PET-OMat, first guess at the structure, which DFT may not use (40 atoms): 9 s on 4 vCPUs (AMD EPYC).", "The learned potential PET-OMat, screening and relaxations of candidate slabs, 6 runs: from 10 s (at most 96 atoms) to 9.8 min (at most 157 atoms, 9 faces) on 16 vCPUs, summing to 22 min.", "r²SCAN relaxation in a fixed cell, 4 runs (spin-polarised, cell with vacuum): from 3.3 min (80 atoms, 28 k-points, 7 steps) to 12 min (120 atoms, 16 k-points, 10 steps) on 16 vCPUs, summing to 28 min.", "r²SCAN single point, 7 runs (spin-polarised): from 2.3 min (40 atoms, 504 k-points) to 12 min (80 atoms, 40 k-points, cell with vacuum) on 16 vCPUs, summing to 40 min.", "Together these used 24 vCPU-hours.", "These runs were for 4 cuts of its faces together."]}}